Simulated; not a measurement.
{"formula": "Tl3VF6", "space_group": "R-3m", "property": "lattice thermal conductivity", "of": {"temperature_K": 300}, "method": {"name": "the phonons' Boltzmann equation by relaxation times, with three-phonon and isotope scattering but none by spins, and wave-like tunnelling between branches, on forces from r²SCAN+U", "program": "The DFT code and phono3py 4.13, with our own scripts for the force constants", "known_error": "In our tests near 300 K, some in PBEsol, crystals that were too anharmonic for this method or had imaginary modes came out at 0.3 to 4 times the measured value."}, "notes": ["The crystal is taken as perfectly ordered, and any mixing of its elements on one kind of site, as in a solid solution, would usually lower the conductivity, and greatly if their masses differ widely.", "The forces are those of the ferromagnetic state that was calculated, at 0 K. Heat that the spins carry is left out, and so is their scattering of phonons. That scattering would lower the lattice's part, above all where the spins are disordered. In our test at 300 K, MnF₂, MnO and MnTe, and NiO and Fe₂O₃ with a U, came out at 0.7 to 1.4 times their measured conductivities, but Cr₂O₃ at 3.4 times.", "An element's sites are numbered in the order in which the structure lists them.", "Wavevectors q are in the reciprocal axes of the conventional cell.", "The vibrations are calculated without spin–orbit coupling, which can shift them with such heavy atoms.", "The remaining notes are on the crystal's structure and ground state.", "In our tests on five chlorides and bromides, the gap in r²SCAN with a U was up to 1.5 eV too narrow. We have tested no fluoride, whose gap may be several eV too narrow.", "r²SCAN+U can choose the wrong magnetic order, or give one to a crystal that really has none.", "With a U, an order of the d orbitals can distort a crystal far more than it really does."], "caution": "Some of these results are doubtful; see the notes after them.", "structure": {"cell": {"a": 6.021, "c": 18.476}, "sites": [["Tl", "3a", 0, 0, 0], ["Tl", "6c", 0, 0, 0.2198], ["V", "3b", 0, 0, 0.5], ["F", "18h", 0.1562, 0.8438, 0.5578]], "relaxed_in": "r²SCAN+U (U = 1 eV on V)", "starting_structure": "a calculated one from the Materials Cloud three-dimensional crystals database, as copied in the data set Massive Atomic Diversity"}, "values": {"conductivity_W_per_m_K": null}, "ground_state": {"method": "r²SCAN+U", "program": "dft", "energy_above_hull_meV_per_atom": 3, "magnetic_order": "ferromagnetic", "kind_of_order_is_decided_in_this_method": false}, "notes_on_the_results": {"notes": ["The conductivity isn't settled, since the fitted force constants give imaginary phonons, among them one of 7i cm⁻¹ at q = (0, 1/2, 1) (in the Brillouin zone of R-3m), with 71% of its kinetic energy on Tl (37% on Tl2 and 34% on Tl1), 19% on F and 10% on V, which may be the fit's error or a real instability.", "With the imaginary modes simply left out, phono3py gives 0.50 W/(m K) at 300 K, as a mean over directions, with principal values from 0.38 to 0.56. That is by relaxation times and tunnelling, and without four-phonon scattering. It may be far off, and counts as no value. In our test in DFT, five real crystals with modes of up to 110i cm⁻¹ came out at 0.3 to 1.9 times their measured conductivities.", "Its harmonic spectrum, by frozen waves, leaves it unsettled whether any mode is imaginary. The lowest came out at 5i cm⁻¹ at q = (0, 1/2, 1).", "The remaining notes are on the crystal's structure and ground state.", "The crystal's relaxation moved far from the starting structure.", "The crystal's relaxation began in space group Fm-3m with 10 atoms in the primitive cell, and didn't keep that symmetry.", "The magnetic order is undecided, since the lowest states are too close to rank with confidence."]}, "run_times": {"this_property": ["Drawing of randomly displaced supercells: 2 s on 4 vCPUs (Intel Xeon).", "r²SCAN+U single point, 100 runs (spin-polarised): from 18 s (30 atoms, 9 k-points) to 3.2 min (50 atoms, 12 k-points) on 16 vCPUs, summing to 1.9 h.", "PBEsol+U single point, 4 runs (10 atoms, spin-polarised): from 6 s (25 k-points, light settings) to 9 s (4×4×4 k-mesh) on 4 vCPUs (AMD EPYC), summing to 28 s.", "PBEsol+U search for the lowest filling of the orbitals, 2 runs (10 atoms, 16 k-points, spin-polarised, light settings): 4 to 64 s each on 4 vCPUs (AMD EPYC).", "PBEsol+U relaxation (10 atoms, 4×4×4 k-mesh, spin-polarised, 6 steps): 12 s on 4 vCPUs (AMD EPYC).", "PBEsol+U relaxation (10 atoms, 200 k-points, spin-polarised, 2 steps): 6 s on 16 vCPUs (AMD EPYC).", "PBEsol+U single point with band energies, 3 runs (10 atoms, 200 k-points, spin-polarised): from 15 s (bands at 15 k-points) to 18 s (bands at 38 k-points) on 4 vCPUs (AMD EPYC), summing to 50 s.", "PBEsol+U DFPT permittivity and Born charges with their ground state (10 atoms, 108 k-points, further k-points of its own for the field's response, spin-polarised): 50 s on 16 vCPUs (AMD EPYC).", "phono3py, harmonic phonons, after a fit of force constants to given forces (10 atoms, 1,089 q-points): 24 s on 16 vCPUs (AMD EPYC).", "phono3py, phonon Boltzmann transport by relaxation times with three-phonon scattering, after a fit of force constants to given forces (10 atoms, 1,089 q-points): 1.7 min on 16 vCPUs (AMD EPYC).", "Together these used 32 vCPU-hours."]}}